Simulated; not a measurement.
{"formula": "ZnH2Cl2", "space_group": "P4_2/mmc", "property": "phonon spectrum", "method": {"name": "harmonic phonons by finite displacements in r²SCAN+rVV10", "program": "The DFT code for the forces and phonopy 4.13 for the interpolation, with our own scripts for the force constants and sums", "known_error": "In our tests of r²SCAN on insulators without moments, the highest optical frequency at Γ, without any longitudinal shift, was typically 1.3% from the measured one (91 crystals) and the entropy at 298 K 1.2% (62), with nine in ten within about 6 and 4%, but one soft polar mode was 30% too low."}, "notes": ["The force constants are from frozen waves at 12 distinct wavevectors, on a superlattice that is at least 14 Å across.", "The LO–TO splitting is from Born charges and ε∞ found by perturbation theory with r²SCAN.", "The sums over the modes are given whether or not the crystal survives to each temperature, and leave out anharmonicity and thermal expansion.", "An instability between the calculated wavevectors could be missed, as could a weak one to a uniform strain.", "The Debye temperature is that of a Debye spectrum with the same mean frequency, and can lie far from the usual one, which rests on the sound waves.", "The dispersion's lines are in the reciprocal axes of the conventional cell, and run from Γ up to the wave that doubles the primitive cell. A point with * is interpolated, which is least sure for the lowest branches, and can make a real mode imaginary. At ζ = 0 the longitudinal modes have their shift for that direction.", "The remaining notes are on the crystal's structure and ground state.", "The gap in r²SCAN+rVV10 is typically 20 to 30% too narrow, by our tests."], "caution": "Some of these results are doubtful; see the notes after them.", "values": {"has_imaginary_modes": false, "highest_frequency_cm-1": 4394, "optical_frequencies_at_gamma_cm-1": [28, 28, 30, 79, 79, 86, 86, 132, 134, 211, 211, 222, 227, 227, 240, 240, 242, 246, 268, 269, 269, 281, 281, 299, 313, 4393, 4394], "frequencies_at_zone_boundary_cm-1": {"Z": [18, 18, 21, 21, 21, 21, 80, 80, 86, 86, 132, 132, 209, 209, 227, 227, 229, 229, 240, 240, 261, 261, 269, 269, 281, 281, 315, 315, 4393, 4393], "X": [44, 44, 58, 59, 72, 74, 85, 86, 146, 146, 150, 154, 209, 210, 223, 237, 239, 244, 251, 253, 258, 265, 266, 266, 291, 291, 314, 317, 4393, 4393], "R": [44, 44, 53, 64, 72, 74, 82, 89, 149, 150, 150, 152, 208, 216, 223, 237, 240, 244, 251, 253, 257, 266, 266, 266, 291, 291, 313, 318, 4393, 4394], "M": [68, 74, 98, 106, 111, 111, 114, 114, 140, 145, 181, 181, 210, 212, 230, 233, 246, 246, 257, 258, 273, 273, 278, 278, 298, 301, 303, 306, 4393, 4393], "A": [71, 71, 102, 102, 111, 111, 115, 115, 142, 142, 182, 182, 211, 211, 232, 232, 246, 246, 258, 258, 273, 273, 278, 278, 299, 299, 305, 305, 4393, 4393]}, "dispersion_cm-1": {"(ζ, 0, 0)": {"ζ = 0": [0, 0, 0, 28, 28, 30, 79, 86, 86, 98, 132, 134, 211, 211, 222, 227, 227, 240, 242, 246, 249, 268, 269, 269, 281, 299, 313, 317, 4393, 4394], "ζ = 1/4": [29, 29, 35, 39, 72, 76, 78, 81, 125, 133, 142, 145, 210, 216, 222, 225, 237, 240, 245, 247, 261, 264, 267, 276, 287, 293, 311, 317, 4393, 4394], "ζ = 1/2": [44, 44, 58, 59, 72, 74, 85, 86, 146, 146, 150, 154, 209, 210, 223, 237, 239, 244, 251, 253, 258, 265, 266, 266, 291, 291, 314, 317, 4393, 4393]}, "(ζ, ζ, 0)": {"ζ = 0": [0, 0, 0, 28, 28, 30, 79, 86, 86, 98, 132, 134, 211, 211, 222, 227, 227, 240, 242, 246, 249, 268, 269, 269, 281, 299, 313, 317, 4393, 4394], "ζ = 1/4": [47, 48, 75, 81, 82, 83, 103, 107, 123, 131, 157, 165, 219, 220, 221, 224, 241, 244, 245, 248, 256, 267, 275, 282, 293, 293, 309, 314, 4393, 4394], "ζ = 1/2": [68, 74, 98, 106, 111, 111, 114, 114, 140, 145, 181, 181, 210, 212, 230, 233, 246, 246, 257, 258, 273, 273, 278, 278, 298, 301, 303, 306, 4393, 4393]}, "(0, 0, ζ)": {"ζ = 0": [0, 0, 0, 28, 28, 30, 79, 79, 86, 86, 132, 134, 211, 211, 222, 227, 227, 240, 240, 244, 246, 268, 269, 269, 281, 281, 313, 316, 4393, 4394], "ζ = 1/4*": [10, 10, 11, 26, 26, 28, 79, 79, 86, 86, 132, 133, 210, 210, 224, 227, 227, 236, 240, 240, 253, 266, 269, 269, 281, 281, 314, 316, 4393, 4394], "ζ = 1/2": [18, 18, 21, 21, 21, 21, 80, 80, 86, 86, 132, 132, 209, 209, 227, 227, 229, 229, 240, 240, 261, 261, 269, 269, 281, 281, 315, 315, 4393, 4393]}}, "density_of_states": {"bin_width_cm-1": 250, "percent_of_modes": [64, 29, 0, 0, 0, 0, 0, 0, 0, 0, 0, 0, 0, 0, 0, 0, 0, 7]}, "mean_frequency_cm-1": 470, "mean_frequency_by_element_cm-1": {"Zn": 149, "H": 916, "Cl": 184}, "debye_temperature_of_the_mean_frequency_K": 901, "widest_gap_cm-1": 4073, "branch_groups": [{"branches": 12, "range_cm-1": [0, 183], "kinetic_energy_percent": {"Cl": 50, "Zn": 32, "H": 17}}, {"branches": 16, "range_cm-1": [208, 320], "kinetic_energy_percent": {"H": 49, "Cl": 37, "Zn": 13}}, {"branches": 2, "range_cm-1": [4393, 4394], "kinetic_energy_percent": {"H": 100}}], "zero_point_energy_meV_per_atom": 87.4, "vibrational_free_energy_meV_per_atom": {"50 K": 87, "100 K": 83, "200 K": 66, "298 K": 39, "600 K": -82, "1000 K": -297}, "vibrational_entropy_J_per_K_mol_atoms": {"50 K": 3.8, "100 K": 10.3, "200 K": 21.9, "298 K": 30.1, "600 K": 45.7, "1000 K": 57.4}, "isochoric_heat_capacity_J_per_K_mol_atoms": {"50 K": 6.1, "100 K": 13.1, "200 K": 19.5, "298 K": 21.5, "600 K": 22.8, "1000 K": 23.2}, "isochoric_specific_heat_at_298_K_J_per_g_K": 0.776, "mean_on_site_force_constant_N_per_m": {"Zn": 125, "H": 194, "Cl": 92}, "rms_displacement_along_one_axis_at_298_K_Å": {"Zn": 0.179, "H": 0.406, "Cl": 0.184}, "rms_displacement_along_one_axis_at_0_K_Å": {"Zn": 0.056, "H": 0.259, "Cl": 0.065}, "rms_displacement_by_axis_at_298_K_Å": {"Zn": {"c": 0.232, "perpendicular to c": 0.145}, "H": {"c": 0.411, "perpendicular to c": 0.403}, "Cl": {"c": 0.223, "perpendicular to c": 0.161}}}, "structure": {"cell": {"a": 3.668, "c": 13.462}, "sites": [["Zn", "2e", 0, 0, 0.25], ["H", "4k", 0.1015, 0.5, 0.5], ["Cl", "4i", 0, 0.5, 0.15]], "relaxed_in": "r²SCAN+rVV10", "starting_structure": "a calculated one from the Alexandria database"}, "ground_state": {"method": "r²SCAN+rVV10", "program": "dft", "energy_above_hull_meV_per_atom": 6, "magnetic_order": "none"}, "notes_on_the_results": {"notes": ["At 298 K the displacement of H is too large for harmonic theory to hold.", "The optical frequencies at Γ are without the shift of the longitudinal modes, which takes none above the highest.", "The zone's boundary is listed only where a wave doubles the cell. The softest mode there has 53% of its kinetic energy on Zn and 46% on Cl, and moves the atoms mostly perpendicular to c. Zn moves furthest.", "The remaining notes are on the crystal's structure and ground state.", "The crystal's relaxation began in space group C2/c with 10 atoms in the primitive cell, and ended within 0.03 Å of the higher symmetry of space group P4_2/mmc."]}, "run_times": {"this_property": ["r²SCAN+rVV10 single point (10 atoms, 128 k-points): 9 s on 4 vCPUs (Intel Xeon).", "r²SCAN+rVV10 single point, 52 runs: from 6 s to 49 s (both of those: 20 atoms, 64 k-points) on 16 vCPUs, summing to 19 min.", "r²SCAN DFPT permittivity and Born charges with their ground state (10 atoms, 50 k-points, further k-points of its own for the field's response): 19 s on 16 vCPUs (Intel Xeon).", "phonopy, phonon spectrum and thermal properties from given force constants (10 atoms): 3 s on 4 vCPUs (Intel Xeon).", "phonopy, phonon density of states from given force constants (10 atoms): 2 s on 4 vCPUs (Intel Xeon).", "phonopy, phonon dispersion from given force constants (10 atoms): 2 s on 4 vCPUs (Intel Xeon).", "Together these used 5.2 vCPU-hours."]}}